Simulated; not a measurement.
{"formula": "C9H14Cl4", "space_group": "P-1", "property": "orbital make-up of the electronic states", "method": {"name": "r²SCAN+rVV10, with Löwdin's projections of the states", "program": "our DFT code", "known_error": "In our tests on 61 crystals, our DFT code and VASP agreed within 0.05 eV on a centre and 1 point on a share nine times in ten, but another choice of orbitals often changes a share by 10 to 60% of itself, and typically moves a centre by 0.1 eV, or by 0.3 for an early metal's d and 0.7 for a metal's p."}, "notes": ["Our DFT code projects the states on free atoms' orbitals, made orthogonal by Löwdin's method, and our own script averages over energy, so counts and shares are approximate.", "A shell's centre is the mean energy of the middle 80% of its filled states, over all its element's atoms, and its marks are the means around their 10% and 90% points. Its count includes its share of the bonds, so a formally empty shell has one too.", "Energies are from the valence-band top, and states are counted down to −12 eV, or −17 for C 2p and Cl 3p. A shell may have gaps between its marks, so its centre is a mean and needn't be a level. Weight in a distant band can pull a mark far out, and the centre too.", "The shares of the highest filled and the lowest empty state are means over any states that are degenerate with them. Those within 0.3 eV can differ, since a flatter band nearby can outweigh that state.", "The remaining notes are on the crystal's structure and ground state.", "In a crystal of molecules, the gap in r²SCAN+rVV10 was typically 35 to 45% narrower than by G₀W₀ in our tests."], "caution": "Some of these results are doubtful; see the notes after them.", "structure": {"cell": {"a": 7.272, "b": 8.719, "c": 9.149, "alpha": 88.54, "beta": 77.6, "gamma": 72.06}, "sites": [["C", "2i", 0.0472, 0.3575, 0.1704], ["C", "2i", 0.0773, 0.4826, 0.2694], ["C", "2i", 0.1322, 0.1785, 0.1984], ["C", "2i", 0.294, 0.4827, 0.2464], ["C", "2i", 0.3062, 0.655, 0.2313], ["C", "2i", 0.3587, 0.1112, 0.1736], ["C", "2i", 0.3593, 0.2432, 0.4245], ["C", "2i", 0.4003, 0.3978, 0.3685], ["C", "2i", 0.4337, 0.0967, 0.3175], ["H", "2i", 0.0148, 0.3988, 0.7555], ["H", "2i", 0.02, 0.4664, 0.3874], ["H", "2i", 0.0629, 0.152, 0.3107], ["H", "2i", 0.0851, 0.1116, 0.1218], ["H", "2i", 0.1125, 0.6164, 0.8182], ["H", "2i", 0.1056, 0.3778, 0.0532], ["H", "2i", 0.2005, 0.2641, 0.4659], ["H", "2i", 0.3553, 0.4819, 0.4658], ["H", "2i", 0.3761, 0.4249, 0.1368], ["H", "2i", 0.3987, -0.0033, 0.379], ["H", "2i", 0.4091, -0.0095, 0.1206], ["H", "2i", 0.4289, 0.1839, 0.0955], ["H", "2i", 0.4236, 0.2105, 0.5226], ["H", "2i", 0.4401, 0.6273, 0.6709], ["Cl", "2i", 0.168, 0.7798, 0.3959], ["Cl", "2i", 0.2137, 0.746, 0.0734], ["Cl", "2i", 0.2947, 0.9702, 0.7314], ["Cl", "2i", 0.4419, 0.3435, 0.7978]], "relaxed_in": "r²SCAN+rVV10", "starting_structure": "a measured one from the Crystallography Open Database"}, "values": {"filled_shells": {"C 2p": {"electrons_per_atom": 3.1, "centre_eV": null, "lower_mark_eV": null, "upper_mark_eV": -0.9}, "H 1s": {"electrons_per_atom": 0.7, "centre_eV": -3.8, "lower_mark_eV": -9.2, "upper_mark_eV": -0.8}, "Cl 3p": {"electrons_per_atom": 5.1, "centre_eV": -1.87, "lower_mark_eV": -5.7, "upper_mark_eV": -0.3}}, "shares_within_0.3_eV_of_the_valence_band_top_percent": {"Cl 3p": 73, "C 2p": 19, "H 1s": 7, "the rest": 1}, "shares_within_0.3_eV_of_the_conduction_band_bottom_percent": {"Cl 3p": 42, "C 2p": 15, "H 1s": 2, "the rest": 41}, "shares_of_the_highest_filled_state_percent": {"Cl 3p": 75, "C 2p": 18, "H 1s": 6, "the rest": 1}, "shares_of_the_lowest_empty_state_percent": {"Cl 3p": 41, "C 2p": 14, "H 1s": 3, "the rest": 42}}, "ground_state": {"method": "r²SCAN+rVV10", "program": "our DFT code", "energy_above_hull_meV_per_atom": 100, "magnetic_order": "none"}, "notes_on_the_results": {"notes": ["Part of C 2p lies far down, among the s bands, which pull its lower mark down to −10.4 eV, and can pull its centre too, which comes out at −4.01 eV, so neither is given as a value.", "The rest of the states lies in shells that aren't named, such as most elements' outer s, or in no orbital, as between the atoms. At the conduction-band bottom it is so large that the named shells are a poor description.", "The remaining notes are on the crystal's structure and ground state.", "Its volume ends 5% smaller than in the measured structure from which it began. The calculation leaves out thermal and zero-point expansion."]}, "run_times": {"this_property": ["Our DFT code, r²SCAN+rVV10 single point with density of states (54 atoms, 36 k-points, 392-point k-mesh for the density of states): 1.8 min on 16 vCPUs (AMD EPYC)."]}}